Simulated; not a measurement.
{"formula": "Li3MnN2", "space_group": "Cmcm", "property": "electric field gradients and quadrupole couplings", "method": {"name": "r²SCAN", "program": "dft", "known_error": "In our tests on 74 crystals, none a known magnet or with a U, 83 quadrupole couplings lay typically 10% from the measured ones, but small ones can be far off, and in four salts with nearly degenerate d orbitals Fe's Mössbauer splittings were mostly 1.6 to 3 times too large."}, "notes": ["The gradients are for atoms at rest. Vzz is the tensor's principal value of largest size. A coupling is the size of eQVzz/h, for the isotope's tabulated quadrupole moment Q (Stone, IAEA, INDC(NDS)-0833, 2021). A site's number counts its element's sites in the structure's order.", "The remaining notes are on the crystal's structure and ground state.", "r²SCAN can give a metal moments that are too large, or that the real one lacks, and can choose the wrong order."], "caution": "Some of these results are doubtful; see the notes after them.", "values": {"sites": {"Li1": {"Vzz_1e21_V_per_m2": 0.28, "asymmetry": 0.97, "isotope": "7Li", "quadrupole_coupling_size_MHz": 0.269, "highest_NQR_line_MHz": 0.154}, "Li2": {"Vzz_1e21_V_per_m2": 0.3, "asymmetry": 0.29, "isotope": "7Li", "quadrupole_coupling_size_MHz": 0.286, "highest_NQR_line_MHz": 0.145}, "Mn": {"Vzz_1e21_V_per_m2": 4.54, "asymmetry": 0.11, "Vzz_axis": "at 90° to its shortest bond (to N)", "isotope": "55Mn", "quadrupole_coupling_size_MHz": 36.2, "highest_NQR_line_MHz": 10.8}, "N1": {"Vzz_1e21_V_per_m2": -2.31, "asymmetry": 0.22, "isotope": "14N", "quadrupole_coupling_size_MHz": 1.14, "highest_NQR_line_MHz": 0.919}, "N2": {"Vzz_1e21_V_per_m2": -2.13, "asymmetry": 0.91, "isotope": "14N", "quadrupole_coupling_size_MHz": 1.05, "highest_NQR_line_MHz": 1.03}}}, "structure": {"cell": {"a": 6.966, "b": 6.247, "c": 5.861}, "sites": [["Li", "4c", 0, 0.2358, 0.25], ["Li", "8e", 0.302, 0, 0], ["Mn", "4c", 0, 0.8359, 0.25], ["N", "4a", 0, 0, 0], ["N", "4c", 0, 0.5654, 0.25]], "relaxed_in": "r²SCAN", "starting_structure": "a calculated one from the Alexandria database"}, "ground_state": {"method": "r²SCAN", "program": "dft", "energy_above_hull_meV_per_atom": 87, "magnetic_order": "antiferromagnetic"}, "notes_on_the_results": {"notes": ["Among the atoms of Mn, Vzz lies along 2 different directions.", "By Löwdin's projections, Mn's d orbitals hold 5.66 electrons, and dxy + dx²−y² − (dxz + dyz)/2 − dz² is +0.42, with z along the axis of Vzz. These counts move charge from anions to cations, so they compare only between sites with like neighbours, and to about 0.03 electron. A positive imbalance makes Vzz more positive, but uneven p orbitals, which aren't counted, often outweigh it.", "At Li1, Li2, N1 and N2, a coarser mesh of k-points may change the gradient by up to a quarter, or by 0.04 × 10²¹ V/m² where it is small.", "The gradients are those of the magnetic state, whose order, uneven filling of the orbitals or slight distortion can give a site a gradient or an asymmetry that the structure's symmetry forbids. Where it makes a site's atoms differ, the largest is given. Vzz runs from −2.13 to +4.54 at Mn, from +0.26 to +0.28 at Li1 and from −2.13 to +1.72 at N2. An NQR line leaves out the hyperfine field of that order, which would split it.", "Where the asymmetry is near 1, Vzz's sign and axis say little.", "The remaining notes are on the crystal's structure and ground state.", "Another structure of this formula, one from the Materials Project in space group Ia-3, lies 40 meV per atom below the crystal.", "In its magnetic order, a distortion shifts atoms by up to 0.04 Å, which is averaged out in the structure that is given.", "Without a U, r²SCAN may turn an insulating nitride with moments into a metal: in our tests HSE06 opened a gap of over 0.3 eV in 12 of 40 such metals."]}, "run_times": {"this_property": ["r²SCAN single point with electric field gradients, 2 runs (48 atoms, spin-polarised): 57 s (108 k-points) and 4.1 min (210 k-points) on 16 vCPUs.", "r²SCAN single point (48 atoms, 180 k-points, spin-polarised): 82 s on 16 vCPUs (AMD EPYC).", "Together these used 1.7 vCPU-hours."]}}